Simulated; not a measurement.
{"formula": "TaS2", "space_group": "P6_3/mmc", "property": "dilute substitutional solute", "of": {"solute": "Pd"}, "method": {"name": "r²SCAN+rVV10 supercell, relaxed in a fixed cell and corrected for its strain", "program": "dft", "known_error": "In pure non-magnetic metals, plain r²SCAN missed 22 measured heats of solution by 0.13 eV on average and up to 0.5, 32 changes of volume by 0.6 Å³ and up to 3.8, with transition metals' the worst, and 18 bindings with a vacancy by 0.07 eV and up to 0.2, and all three heats at saturation were 0.3 to 0.7 eV too high; no compound was checked; no magnet was checked in this functional."}, "notes": ["One atom of Pd took the place of one of Ta or S in a ferromagnetic supercell of 54 atoms that repeats every 10.0 Å, and the atoms were relaxed in the fixed cell. Each of two unlike sites was calculated.", "The values leave out spin–orbit coupling.", "The remaining notes are on the crystal's structure and ground state.", "The magnetic orders were compared without spin–orbit coupling, which is strong on Ta, and can change which is lowest."], "caution": "Some of these results are doubtful; see the notes after them.", "values": {"heat_of_solution_from_its_element_eV": null, "heat_of_solution_at_saturation_eV": null, "change_of_volume_Å3_per_solute_atom": null}, "structure": {"cell": {"a": 3.328, "c": 12.2}, "sites": [["Ta", "2b", 0, 0, 0.25], ["S", "4f", "1/3", "2/3", 0.1226]], "relaxed_in": "r²SCAN+rVV10", "starting_structure": "a measured one from the Crystallography Open Database"}, "ground_state": {"method": "r²SCAN+rVV10", "program": "dft", "energy_above_hull_meV_per_atom": 0, "magnetic_order": "ferromagnetic", "kind_of_order_is_decided_in_this_method": false}, "notes_on_the_results": {"notes": ["With the Pd on Ta, a check fails. It changes the moments of atoms over 5.3 Å away by up to 0.5 μB, so the supercell has left the crystal's magnetic state. So the numbers below are only as calculated, and none counts as a value.", "Its heat of solution on Ta is −0.09 eV, counted from fcc Pd (space group Fm-3m, ferromagnetic in r²SCAN+rVV10, unlike the real metal; the moments lower that metal by about 10 meV per Pd atom), so dissolving it gives off heat. That is for the growth of the host that favours the solute most, with a chemical potential, counted from the element at 0 K, of −3.16 eV for Ta, in equilibrium with solid TaS₃ from the Materials Project. The heat would be 1.82 eV on S, in the growth that favours each. So those differences needn't be site preferences. The Pd prefers the site of Ta to that of S by 2.20 eV where the host is grown poorest in Ta, and the site of Ta to that of S by 1.33 eV where it is poorest in S. At saturation the heat on Ta is 1.04 eV, with chemical potentials, counted from the elements at 0 K, of −0.55 eV for Pd and −2.59 eV for Ta, in equilibrium with solid Ta₂PdS₆ from the Materials Project. The higher the heat at saturation, the less dissolves.", "With the Pd on Ta, relaxing moves the nearest atoms: 6 S by 0.01 Å inwards. The Pd stays on the site, and as nearest neighbours has 6 S at 2.46 Å. By the cell's stress and the host's bulk modulus, each atom of Pd would shrink the crystal by 1.5 Å³, or 8% of a mean atom's volume. The Pd has next to no moment. It changes the crystal's net moment by −7.61 μB.", "On S the Pd would change the volume by −2.3 Å³, and has 3 Ta at 2.65 Å.", "No site between the atoms was calculated. Each cell was relaxed again after the Pd had been pushed 0.3 Å off its place, so that no symmetry could hold it. That gained no more than 0.02 eV. A lower form may still have been missed. Zero-point motion and the entropy of vibrations are left out.", "The remaining notes are on the crystal's structure and ground state.", "The magnetic order is undecided, since the lowest states are too close to rank with confidence. DFT often gives a metal weak moments that the real one lacks, so this one's may not be real.", "Spin–orbit coupling takes the ground state's largest spin moment from 0.31 to 0.17 μB."]}, "run_times": {"this_property": ["Choice of a supercell: 3 s on 16 vCPUs (AMD EPYC).", "r²SCAN+rVV10 single point, 9 runs (spin-polarised): from 6 s (6 atoms, 1,620 k-points) to 3.4 min (54 atoms, 180 k-points) on 16 vCPUs (AMD EPYC), summing to 13 min.", "r²SCAN+rVV10 relaxation in a fixed cell, 7 runs (54 atoms, 3×3×3 k-mesh, spin-polarised): from 60 s (4 steps) to 5.3 min (11 steps) on 16 vCPUs (AMD EPYC), summing to 22 min.", "Together these used 9.3 vCPU-hours.", "Its runs, timed or not, include those on the perfect crystal, but not any shared ones behind its elements' energies and its competing phases."]}}